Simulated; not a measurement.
{"formula": "CrPaAsO6", "space_group": "P-31c", "property": "magnetic ground state among collinear orders", "method": {"name": "r²SCAN+U (U = 1 eV on Cr)", "program": "dft", "known_error": "On oxides and halides with a U in our tests, it told rightly whether a magnet has a net moment or is an antiferromagnet in 158 of 184, missed measured ordered moments by 0.3 μB on average, and gave an order to 10 of 11 that really have none."}, "notes": ["The moments are spins alone, and a site's is that within a sphere whose radius is about 0.4 of its atom's shortest bond.", "The values with spin–orbit coupling rest on a further run, with no atom moved and the spins started along c. All the others leave it out.", "The polarisation is averaged over about 0.1 eV.", "Moments that are too large can reverse the polarisation's sign, as they do in iron.", "Few compounds of Pa have been made, so a missing competing phase is likelier than usual."], "caution": "Some of these results are doubtful; see the notes after them.", "structure": {"cell": {"a": 5.254, "c": 8.707}, "sites": [["Cr", "2c", "1/3", "2/3", 0.25], ["Pa", "2d", "2/3", "1/3", 0.25], ["As", "2b", 0, 0, 0], ["O", "12i", 0.0263, 0.337, 0.1246]], "relaxed_in": "r²SCAN+U (U = 1 eV on Cr)", "starting_structure": "a calculated one from the Alexandria database"}, "values": {"magnetic_order": "ferromagnetic", "kind_of_order_is_decided_in_this_method": true, "net_moment_μB_per_formula_unit": 2.13, "magnetisation_T": 0.24, "site_moments_μB": {"Cr": 2.29, "As": -0.13, "O": -0.06}, "spin_polarisation_at_fermi_level_percent": 19, "with_spin_orbit": {"sizes_of_spin_moments_μB": {"Cr": 2.29}, "net_spin_moment_μB_per_formula_unit": 2.15}, "without_it_on_the_same_k_points": {"sizes_of_spin_moments_μB": {"Cr": 2.29}, "net_spin_moment_μB_per_formula_unit": 2.15}, "list_of_orders": [{"order": "parallel spins", "energy_meV_per_magnetic_atom": 0}, {"order": "spins opposed in 2/3 of the Cr–Cr pairs at 5.25 Å and 2/3 at 5.31 Å", "energy_meV_per_magnetic_atom": 42}, {"order": "spins opposed in none of the Cr–Cr pairs at 5.25 Å and half at 5.31 Å", "energy_meV_per_magnetic_atom": 52}, {"order": "spins opposed in 2/3 of the Cr–Cr pairs at 5.25 Å and half at 5.31 Å", "energy_meV_per_magnetic_atom": 74}]}, "ground_state": {"method": "r²SCAN+U", "program": "dft", "energy_above_hull_meV_per_atom": 339}, "notes_on_the_results": {"notes": ["By their coarse meshes of k-points, the list's energies can be several meV off.", "This is the lowest state found from seven collinear starts. The list's distances and energies, per Cr, are from rougher runs with fewer k-points, on the structure relaxed from parallel spins. With the two compared states relaxed and with the full k-points, the best other state lies 34 meV per Cr higher. The list leaves out further states, from +89 up.", "The electrons with a U may settle in several states, and this is the lowest that a search found in this cell.", "It isn't a half-metal: the majority spin has a gap of 0.75 eV, but the Fermi level lies 0.31 eV above it.", "The crystal comes out as a metal with its U, which suits insulators: a U favours moments, and an order of charges or orbitals that would open a gap can be missed."]}}